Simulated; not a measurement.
{"formula": "VFeRuGe", "space_group": "F-43m", "property": "plasma frequency and Fermi velocity", "method": {"name": "r²SCAN", "program": "The DFT code and BoltzTraP2 26.3.1", "known_error": "In our tests on 28 metals, its plasma frequencies missed the measured ones by 13% in the median and were mostly too high, most of all in the magnets Fe and FeSn, at 1.7 and 2.6 times the measured."}, "notes": ["BoltzTraP2 interpolated the bands from 1224 irreducible k-points. The sums over the Fermi surface are at 300 K, without spin–orbit coupling. The plasma frequency is Drude's, unscreened. All electrons are taken to have one mean free path λ, which isn't calculated. Correlations that make electrons heavier are left out.", "These are the figures of the magnetic order that is given, and can change much with that order.", "The remaining notes are on the crystal's structure and ground state.", "r²SCAN puts the magnetic metals Cr, Fe and Co too low in energy beside many of their compounds, so one that has been made can seem unstable, most of all where that element is among its competing phases.", "r²SCAN can give a metal moments that are too large, or that the real one lacks, and can choose the wrong order."], "caution": "The crystal's structure or ground state is in some doubt; see the notes after the results.", "structure": {"cell": {"a": 5.903}, "sites": [["V", "4a", 0, 0, 0], ["Fe", "4c", 0.25, 0.25, 0.25], ["Ru", "4d", 0.75, 0.75, 0.75], ["Ge", "4b", 0.5, 0.5, 0.5]], "relaxed_in": "r²SCAN", "starting_structure": "a calculated one from the Open Quantum Materials Database"}, "values": {"plasma_frequency_eV": 2.45, "rms_fermi_velocity_1e5_m_per_s": 2.85, "resistivity_times_mean_free_path_1e-16_ohm_m2": 25.4}, "ground_state": {"method": "r²SCAN", "program": "dft", "energy_above_hull_meV_per_atom": 70, "magnetic_order": "antiferromagnetic"}, "notes_on_the_results": {"notes": ["On their own k-mesh, these sums have 0.36 states per eV and atom at the Fermi level.", "The remaining notes are on the crystal's structure and ground state.", "In its magnetic order, a distortion strains the crystal by up to 3.0%, which is averaged out in the structure that is given."]}, "run_times": {"this_property": ["r²SCAN single point with band energies, 8 runs (8 atoms, 864 k-points, spin-polarised): from 18 s (bands at 84 k-points) to 42 s (bands at 320 k-points) on 16 vCPUs (AMD EPYC), summing to 4.0 min.", "BoltzTraP2, band interpolation and Boltzmann transport, 4 runs (8 atoms, 10 bands): from 6 s (84 irreducible k-points) to 19 s (1,224 irreducible k-points) on 4 vCPUs (AMD EPYC), summing to 40 s.", "Together these used 67 vCPU-minutes."]}}